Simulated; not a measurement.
{"formula": "TlAmTe2", "space_group": "R-3m", "property": "orbital make-up of the electronic states", "method": {"name": "r²SCAN+rVV10, with Löwdin's projections of the states", "program": "our DFT code", "known_error": "In our tests on 61 crystals, our DFT code and VASP agreed within 0.05 eV on a centre and 1 point on a share nine times in ten, but another choice of orbitals often changes a share by 10 to 60% of itself, and typically moves a centre by 0.1 eV, or by 0.3 for an early metal's d and 0.7 for a metal's p."}, "notes": ["Our DFT code projects the states on free atoms' orbitals, made orthogonal by Löwdin's method, and our own script averages over energy, so counts and shares are approximate.", "A shell's centre is the mean energy of the middle 80% of its filled states, over all its element's atoms, and its marks are the means around their 10% and 90% points. Its count includes its share of the bonds, so a formally empty shell has one too.", "Energies are from the Fermi level, and states are counted down to −12 eV, or −17 for Tl 6s, Tl 6p, Am 6d, Te 5s and Te 5p. A shell may have gaps between its marks, so its centre is a mean and needn't be a level. Weight in a distant band can pull a mark far out, and the centre too.", "In reality the 5f states of Am are much changed by spin–orbit coupling and by correlation, which are left out, so their figures are only a rough guide.", "Densities of states are of both spins, and are converged to about 5%, except beside narrow peaks and in dips. Those at the Fermi level are averaged over about 0.1 eV, so beside a steep edge they take in its tail.", "The rest of the states lies in shells that aren't named, such as most elements' outer s, or in no orbital, as between the atoms. Most metals' empty p shells aren't projected on, so their neighbours' counts and shares take in part of that weight.", "The d shell of Am is wide enough to take in part of the neighbours' states, so its weight in the filled states and at the Fermi level can be too high.", "These states are calculated without spin–orbit coupling, which would split Te 5p and Tl 6p.", "The remaining notes are on the crystal's structure and ground state.", "Nearly all the compounds of Am from which the hull is built are copies of like elements' compounds, so a missing competing phase is likelier than usual.", "A partly filled 5f shell has several states in r²SCAN, and a calculation can end in one that is up to 0.1 eV per atom above the lowest, with another gap and another ranking of the magnetic orders. In our tests, r²SCAN's volumes for metals with moments on americium ran from 4 to 15% too large. In our tests against measurement, r²SCAN bound trivalent americium too weakly, by about 0.8 eV for each Am atom, and tetravalent by 0.4. So it can make americium divalent where it really isn't.", "The ground state's moments on americium are the spins alone, without the orbital moments that spin–orbit coupling brings. In trivalent americium, the usual kind, the orbital moment cancels the spin, so americium may really have no moment.", "DFT can miss strong correlation in the 5f bands of americium, so the real states at the Fermi level may be quite different.", "r²SCAN+rVV10 can give a metal moments that are too large, or that the real one lacks, and can choose the wrong order."], "structure": {"cell": {"a": 4.528, "c": 23.761}, "sites": [["Tl", "3a", 0, 0, 0], ["Am", "3b", 0, 0, 0.5], ["Te", "6c", 0, 0, 0.24]], "relaxed_in": "r²SCAN+rVV10", "starting_structure": "a guess, made by putting other elements into another crystal's structure, with its cell estimated from like compounds, by learned potentials and a fit to DFT's volumes"}, "values": {"filled_shells": {"Tl 6s": {"electrons_per_atom": 1.9, "centre_eV": -4.64, "lower_mark_eV": -5.7, "upper_mark_eV": -1.0}, "Tl 6p": {"electrons_per_atom": 1.1, "centre_eV": null, "lower_mark_eV": null, "upper_mark_eV": -1.3}, "Am 6d": {"electrons_per_atom": 2.0, "centre_eV": null, "lower_mark_eV": null, "upper_mark_eV": -0.9}, "Am 5f": {"electrons_per_atom": 6.6, "centre_eV": -0.64, "lower_mark_eV": -1.3, "upper_mark_eV": -0.3}, "Te 5s": {"electrons_per_atom": 1.6, "centre_eV": -10.44, "lower_mark_eV": -11.2, "upper_mark_eV": -9.0}, "Te 5p": {"electrons_per_atom": 4.3, "centre_eV": -1.93, "lower_mark_eV": -3.7, "upper_mark_eV": -0.9}}, "states_at_the_fermi_level_per_eV_per_atom": 0.67, "mean_states_per_eV_per_atom_in_ranges_from_the_fermi_level": {"−1.5 to 0 eV": 1.64, "−0.3 to 0 eV": 0.77, "0 to 0.3 eV": 0.55, "0 to 1.5 eV": 0.17}, "shares_at_the_fermi_level_percent": {"Am 5f": 59, "Te 5p": 30, "Am 6d": 5, "Tl 6p": 2, "Tl 6s": 2, "the rest": 1}, "states_at_the_fermi_level_per_eV_per_atom_of_its_element": {"Tl 6s": 0.064, "Tl 6p": 0.066, "Am 6d": 0.14, "Am 5f": 1.59, "Te 5s": 0.003, "Te 5p": 0.4}}, "ground_state": {"method": "r²SCAN+rVV10", "program": "our DFT code", "energy_above_hull_meV_per_atom": 12, "magnetic_order": "antiferromagnetic"}, "notes_on_the_results": {"notes": ["Part of Tl 6p lies far down, among the s bands, which pull its lower mark down to −10.5 eV, and can pull its centre too, which comes out at −3.51 eV, so neither is given as a value.", "Part of Am 6d lies far down, among the s bands, which pull its lower mark down to −10.4 eV, and can pull its centre too, which comes out at −3.42 eV, so neither is given as a value.", "Within 1.5 eV of the Fermi level the density of states, per eV and atom and averaged over about 0.1 eV, is highest (3.63) at −0.55 eV. It stays above half of that from −0.83 to −0.43 eV. Within 1.5 eV of the Fermi level it is lowest (0.000) at +1.40 eV."]}, "run_times": {"this_property": ["Our DFT code, r²SCAN+rVV10 single point with density of states (8 atoms, 9×9×9 k-mesh, 17×17×17 k-mesh for the density of states, spin-polarised): 3.7 min on 16 vCPUs (Intel Xeon)."]}}